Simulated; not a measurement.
{"formula": "Ba2BiGa11O20", "space_group": "Cm", "property": "electric field gradients and quadrupole couplings", "method": {"name": "r²SCAN", "program": "dft", "known_error": "In our tests on 74 crystals, 83 quadrupole couplings of various elements lay typically 10% from the measured ones, and within 25% four times in five, though small ones can be far off."}, "notes": ["The gradients are for atoms at rest. Vzz is the tensor's principal value of largest size. A coupling is the size of eQVzz/h, for the isotope's tabulated quadrupole moment Q (Stone, IAEA, INDC(NDS)-0833, 2021, and for Bi arXiv:2503.19488). A site's number counts its element's sites in the structure's order. The gradients are calculated with harder PAW data than usual, which can change the gradients at elements other than Bi by about a tenth.", "Spin–orbit coupling is left out, which can move the gradients at and beside Bi. In our tests it moved some heavy elements' by next to nothing, and Bi's in Bi₂Se₃ by over half.", "The remaining notes are on the crystal's structure and ground state.", "With spin–orbit coupling a gap in r²SCAN is usually too narrow, so it needn't be nearer the real one than the gap without."], "caution": "Some of these results are doubtful; see the notes after them.", "structure": {"cell": {"a": 15.676, "b": 11.733, "c": 5.117, "beta": 107.85}, "sites": [["Ba", "2a", -0.0015, 0, 0.0011], ["Ba", "2a", 0.2834, 0, 0.2497], ["Bi", "2a", 0.5721, 0, 0.6079], ["Ga", "2a", 0.7787, 0, 0.2637], ["Ga", "4b", 0.1376, 0.1376, 0.5957], ["Ga", "4b", 0.1493, 0.287, 0.0948], ["Ga", "4b", 0.2831, 0.3648, 0.7538], ["Ga", "4b", 0.4202, 0.2889, 0.4097], ["Ga", "4b", 0.4309, 0.1378, 0.9078], ["O", "2a", 0.1896, 0, 0.7205], ["O", "2a", 0.3872, 0, 0.7642], ["O", "2a", 0.7068, 0, 0.8669], ["O", "2a", 0.8423, 0, 0.6499], ["O", "4b", 0.0211, 0.133, 0.5879], ["O", "4b", 0.0479, 0.3679, 0.8837], ["O", "4b", 0.138, 0.1471, 0.2362], ["O", "4b", 0.2039, 0.2492, 0.8313], ["O", "4b", 0.2044, 0.3822, 0.3748], ["O", "4b", 0.3492, 0.3821, 0.1419], ["O", "4b", 0.3672, 0.2525, 0.6812], ["O", "4b", 0.4325, 0.1481, 0.2639]], "relaxed_in": "r²SCAN", "starting_structure": "a calculated one from the Materials Project"}, "values": {"sites": {"Ba1": {"Vzz_1e21_V_per_m2": -11.3, "asymmetry": 0.75, "isotope": "137Ba", "quadrupole_coupling_size_MHz": 64.7, "highest_NQR_line_MHz": 35.2}, "Ba2": {"Vzz_1e21_V_per_m2": -17.6, "asymmetry": 0.71, "isotope": "137Ba", "quadrupole_coupling_size_MHz": 101, "highest_NQR_line_MHz": 54.3}, "Bi": {"Vzz_1e21_V_per_m2": -54.2, "asymmetry": 0.1, "Vzz_axis": "at 36° to its shortest bond (to O)", "isotope": "209Bi", "quadrupole_coupling_size_MHz": 553, "highest_NQR_line_MHz": 92.0}, "Ga1": {"Vzz_1e21_V_per_m2": -2.78, "asymmetry": 0.25, "isotope": "69Ga", "quadrupole_coupling_size_MHz": 11.5, "highest_NQR_line_MHz": 5.81}, "Ga2": {"Vzz_1e21_V_per_m2": -2.2, "asymmetry": 0.24, "isotope": "69Ga", "quadrupole_coupling_size_MHz": 9.09, "highest_NQR_line_MHz": 4.59}, "Ga3": {"Vzz_1e21_V_per_m2": 7.08, "asymmetry": 0.4, "isotope": "69Ga", "quadrupole_coupling_size_MHz": 29.3, "highest_NQR_line_MHz": 15.0}, "Ga4": {"Vzz_1e21_V_per_m2": 5.67, "asymmetry": 0.23, "isotope": "69Ga", "quadrupole_coupling_size_MHz": 23.4, "highest_NQR_line_MHz": 11.8}, "Ga5": {"Vzz_1e21_V_per_m2": 4.25, "asymmetry": 0.89, "isotope": "69Ga", "quadrupole_coupling_size_MHz": 17.6, "highest_NQR_line_MHz": 9.86}, "Ga6": {"Vzz_1e21_V_per_m2": 4.4, "asymmetry": 0.65, "isotope": "69Ga", "quadrupole_coupling_size_MHz": 18.2, "highest_NQR_line_MHz": 9.71}, "O1": {"Vzz_1e21_V_per_m2": 7.61, "asymmetry": 0.38, "isotope": "17O", "quadrupole_coupling_size_MHz": 4.71, "highest_NQR_line_MHz": 1.38}, "O2": {"Vzz_1e21_V_per_m2": 7.76, "asymmetry": 0.37, "isotope": "17O", "quadrupole_coupling_size_MHz": 4.81, "highest_NQR_line_MHz": 1.41}, "O3": {"Vzz_1e21_V_per_m2": 5.45, "asymmetry": 0.3, "isotope": "17O", "quadrupole_coupling_size_MHz": 3.37, "highest_NQR_line_MHz": 0.994}, "O4": {"Vzz_1e21_V_per_m2": -4.96, "asymmetry": 0.37, "isotope": "17O", "quadrupole_coupling_size_MHz": 3.07, "highest_NQR_line_MHz": 0.898}, "O5": {"Vzz_1e21_V_per_m2": 8.51, "asymmetry": 0.49, "isotope": "17O", "quadrupole_coupling_size_MHz": 5.26, "highest_NQR_line_MHz": 1.51}, "O6": {"Vzz_1e21_V_per_m2": -9.54, "asymmetry": 0.11, "isotope": "17O", "quadrupole_coupling_size_MHz": 5.91, "highest_NQR_line_MHz": 1.77}, "O7": {"Vzz_1e21_V_per_m2": 6.1, "asymmetry": 0.87, "isotope": "17O", "quadrupole_coupling_size_MHz": 3.78, "highest_NQR_line_MHz": 1.02}, "O8": {"Vzz_1e21_V_per_m2": -8.17, "asymmetry": 0.25, "isotope": "17O", "quadrupole_coupling_size_MHz": 5.06, "highest_NQR_line_MHz": 1.5}, "O9": {"Vzz_1e21_V_per_m2": 5.89, "asymmetry": 0.89, "isotope": "17O", "quadrupole_coupling_size_MHz": 3.64, "highest_NQR_line_MHz": 0.981}, "O10": {"Vzz_1e21_V_per_m2": -7.67, "asymmetry": 0.67, "isotope": "17O", "quadrupole_coupling_size_MHz": 4.75, "highest_NQR_line_MHz": 1.33}, "O11": {"Vzz_1e21_V_per_m2": -8.02, "asymmetry": 0.34, "isotope": "17O", "quadrupole_coupling_size_MHz": 4.97, "highest_NQR_line_MHz": 1.46}, "O12": {"Vzz_1e21_V_per_m2": 6.05, "asymmetry": 0.94, "isotope": "17O", "quadrupole_coupling_size_MHz": 3.75, "highest_NQR_line_MHz": 1.0}}}, "ground_state": {"method": "r²SCAN", "program": "dft", "energy_above_hull_meV_per_atom": 7, "magnetic_order": "none"}, "notes_on_the_results": {"notes": ["By Löwdin's projections, Bi's p orbital along the axis of Vzz holds 0.62 electrons, and the two across it 0.46 each on average. These counts move charge from anions to cations, so they compare only between sites with like neighbours, and to about 0.03 electron. In our tests an imbalance of under 0.2 electron followed the gradient poorly.", "Where the asymmetry is near 1, Vzz's sign and axis say little.", "The remaining notes are on the crystal's structure and ground state.", "The ground state's band edges weren't searched for again with spin–orbit coupling, so its gap with that may be too wide.", "Without spin–orbit coupling, a wide gap in r²SCAN of an oxide of Bi is typically within about 10% of the measured edge of absorption."]}, "run_times": {"this_property": ["r²SCAN single point with electric field gradients (34 atoms, 96 k-points, 800 eV cutoff): 90 s on 16 vCPUs (AMD EPYC).", "r²SCAN single point (34 atoms, 96 k-points): 52 s on 16 vCPUs (AMD EPYC).", "Together these used 38 vCPU-minutes."]}}